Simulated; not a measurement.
{"property": "capture of carriers at a defect's level", "host": "Hf₀.₅Zr₀.₅O₂ in hafnia's polar orthorhombic form, with Hf and Zr in alternate (001) planes", "formula": "HfZrO4", "space_group": "Pc", "defect": "F on a site of O next to an interstitial H", "symbol": "F_O–H_i", "level": "(-1/-2)", "lies_on": "site 1 of O's 4 kinds (1 Hf and 2 Zr at a mean 2.11 Å in the crystal)", "series": ["Capture at the levels of F_O–H_i in Hf₀.₅Zr₀.₅O₂ in hafnia's polar orthorhombic form, with Hf and Zr in alternate (001) planes", "Capture at the (-1/-2) level of F_O in Hf₀.₅Zr₀.₅O₂ in hafnia's polar orthorhombic form, with Hf and Zr in alternate (001) planes, alone and with a neighbouring defect", "Capture at the (-1/-2) level of H_i in Hf₀.₅Zr₀.₅O₂ in hafnia's polar orthorhombic form, with Hf and Zr in alternate (001) planes, alone and with a neighbouring defect"], "method": "Every value is calculated by DFT, and not measured, in our plane-wave PAW DFT code. Each is under its method's name: the screened hybrid HSE06; DD-r²SCAN, which is r²SCAN with a share of 1/ε∞ = 0.205 of unscreened exact exchange; the middle-range hybrid HISS; or plain r²SCAN, whose gap is too narrow. The cell has 144 sites, on r²SCAN's lattice, with one mean-value k-point and smooth cutoffs centred on 510 eV (HSE06 and HISS) and 570 eV (DD-r²SCAN and r²SCAN). Each charge's start came from a search of many sites, shapes and spins in r²SCAN and HSE06, on an earlier build. HSE06 relaxed those starts. To find two states that a downhill path joins, one charge's structure is then given the other charge and relaxed. Each method relaxed both states at those spins, and followed each along the line through the minima, with closed shells kept unpolarised. Lower electronic states were searched for at both minima's structures, and not at the other points. The points take a looser SCF tolerance than the default, which moved a test's energy by under 0.2 meV. Where the carrier leaves its orbital on the defect, the difference of the two curves is extended as a straight line. Levels have Kumagai and Oba's correction (Phys. Rev. B 89, 195205), and count from that method's own band edges. The ions beyond the cell are added, as a second vibration that a point charge displaces, to the relaxation energies, Huang–Rhys factors, light, barriers and cross-sections. Cross-sections follow Alkauskas, Yan and Van de Walle (Phys. Rev. B 90, 075202), on each method's anharmonic curves. All take HSE06's electron–phonon coupling with the bands within 26 meV of the edge, uncorrected for the cell's charge, and a point charge's Sommerfeld factor at HSE06's harmonic mean mass. That analysis is by our own code. There is no spin–orbit coupling, dispersion term, vibrational entropy or narrowing of the gap by vibrations.", "lab_check": {"result": "This kind missed most of the marks that were set before it was compared with measurements. Only its levels passed. The figures are HSE06's, mostly for Si, Ge and GaN, and no gate oxide or silicon nitride was checked.", "levels": "Passed in HSE06 and DD-r²SCAN, and missed in the other two. 55 of 57 were found, and missed by 0.13 eV on average (10% of the gap), and by up to 0.67. DD-r²SCAN's missed by 0.13, HISS's by 0.18 and r²SCAN's by 0.28. Differences within a host missed by 0.14 eV, which is 90% of their mean size, though those over 0.2 eV had the right sign in 93% of pairs. The only three in oxides (Ga₂O₃ and ZnO) were all about 0.4 eV too shallow (34 to 71% of their depth). HSE06's gaps of GaN and AlN are 8% too narrow, and the other hybrids' 5 to 16% too wide. Oxides' gaps may be further off.", "relaxation_energies": "Missed. 20 were too large by 0.17 eV on average (53% of the measured mean), as an offset and not a factor, and the other hybrids' were larger still. In GaN about 0.07 eV of that comes from how the measured ones are defined. Changes within a host were good to 28%, and those over 0.1 eV had the right sign in 96% of pairs. Ten phonon energies were 37% too low, largely as they leave out the ions beyond the cell.", "light": "Missed. All 16 energies were too low, by 0.45 eV on average (17%; DD-r²SCAN's missed by 12% and HISS's by 11%) and by up to 1.3 in ZnO, though changes over 0.2 eV within a host all had the right sign. Ten widths in GaN were within 11% on average, but their order was unreliable.", "cross_sections": "Missed badly. 30 of 44 got a value. The 16 that release under three times their relaxation energy were off by a median factor of 10, and by up to 10⁵. The other 14 were off by a median factor of about 6,000, and by up to 10¹⁰ or more, nearly all too low, as were all 7 at attractive centres.", "barriers": "Missed. The cross-sections' own had a value for only 11, which missed by 0.02 eV on average, or as much as their size. Of the 16 classical barriers on the curves, 8 were under 0.1 eV, and the rest were 0.12 to 2.3 eV. So a high barrier or a small cross-section here doesn't show that the real capture is slow."}, "known_error": "A random sample, of 69 levels of 25 defects, was repeated in HSE06 in a cell about twice as large, at one k-point. In gaps over 2 eV the levels moved by 0.3% of the gap on average, the relaxation energies by 1.5% of their mean and the barriers by 5% of theirs. In narrower gaps those were 1.3%, 7% and 27%, the last mostly in a few cases. Cross-sections typically moved under twofold, but at worst by over 10⁵ (in Ge). By the later, fuller set of those repeats, about one in nine distances between the minima, and one in seven Huang–Rhys factors, moved by 10% or more. Searching 26 crossings in all coordinates changed their barriers by about 20% of their mean, and lowered 5 by over 0.1 eV. In a small cell, VASP's HSE06 repeated 172 sums of the two relaxation energies to 0.3% of their mean in the wider gaps, and to 0.5% in the narrower. In one more it ended in another electronic state, and was 55% higher. A barrier that rests on an extended curve is rough. Searching 61 defects again, with three times the random moves, found a lower state at 7 of their 183 stable charges (4%).", "definitions": "Q is the mass-weighted distance along the straight line from the higher charge's minimum (x = 0) to the lower's (x = 1). A charge's relaxation energy is its energy at the other's structure above its own minimum. Its phonon energy is from the cell's curvature along Q about that minimum, and its Huang–Rhys factor counts the phonons in its relaxation. A barrier on the curves is the least classical energy at which the two states meet, with the carrier at its band's edge. Tunnelling or a crossing off the line can make a real activation energy far lower, and a repulsive centre's field adds to it. Marcus's is (released − λ)²/4λ, for the mean relaxation energy λ, where the two are within twofold. A capture is inverted if it releases more than the final charge's relaxation energy. Light's energies are vertical ones, between the level and that band's edge. They're given where they lie in the gap and both charges keep the carrier on the defect, and don't show that it glows. A width is at half height, for a Gaussian. It takes one vibration along the line for all those in the cell, and so is narrower than they would give wherever soft and stiff ones both take part. A cross-section is for direct capture by many phonons alone, into one final structure, and is the coefficient over √(3kT/m), with the density-of-states mass. It leaves out capture through excited or hydrogen-like states, other vibrations, Auger capture and light, so a real one can be far larger. The carrier is taken to be in its band, though many oxides trap holes by themselves. A host's atom between the sites, with an empty site beside it, has sometimes just swung aside by about 1 Å, with its bonds whole. A small v is a vacancy.", "notes_with_values_in_HSE06_unless_they_name_another_method": ["In this host HSE06 traps a hole with no defect, about 0.35 eV from its band's edge. So a defect binds one only by as much as its level is deeper than that.", "Some of these results are doubtful; see the notes after them."], "band_gap_eV": {"HSE06": 5.62, "DD-r²SCAN": 6.33, "HISS": 6.49, "r²SCAN": 4.47}, "level_above_valence_band_eV": {"HSE06": 4.95, "DD-r²SCAN": 5.43, "HISS": 5.83, "r²SCAN": 4.18}, "distance_between_the_minima_u½Å": {"HSE06": 7.87, "DD-r²SCAN": 7.9, "HISS": 7.88, "r²SCAN": 8.46}, "longest_move_of_an_atom_Å": {"HSE06": 1.01, "DD-r²SCAN": 1.0, "HISS": 1.0, "r²SCAN": 0.97}, "part_of_each_relaxation_energy_from_ions_beyond_the_cell_eV": 0.29, "states": [{"charge": -1, "net_spin_μB": 1, "structure_in_HSE06": "One H lies between the sites, with 1 Hf at 2.05 Å, 1 F at 2.10 Å, 2 Zr at 2.10 to 2.22 Å and 3 O at 2.27 to 2.31 Å. One F lies 0.76 Å from a 3-fold site of O, with 2 Hf at 2.09 to 2.63 Å, 1 H at 2.10 Å, 2 Zr at 2.16 to 2.65 Å and 5 O at 2.39 to 2.68 Å. Those two atoms are 2.10 Å apart.", "relaxation_energy_eV": {"HSE06": 1.28, "DD-r²SCAN": 1.35, "HISS": 1.51, "r²SCAN": 1.22}, "phonon_energy_meV": {"HSE06": 29, "DD-r²SCAN": 29, "HISS": 30, "r²SCAN": 30}, "Huang_Rhys_factor": {"HSE06": 38.0, "DD-r²SCAN": 40.0, "HISS": 44.0, "r²SCAN": 34.0}}, {"charge": -2, "net_spin_μB": 0, "structure_in_HSE06": "One H lies between the sites, with 2 Zr at 1.92 to 2.19 Å, 1 Hf at 2.04 Å, 2 O at 2.10 to 2.23 Å and 1 F at 2.22 Å. One F lies 0.34 Å from a 3-fold site of O, with 1 Hf at 2.18 Å, 1 H at 2.22 Å, 2 Zr at 2.25 to 2.31 Å and 5 O at 2.53 to 2.75 Å. Those two atoms are 2.22 Å apart. Of the host's other atoms, these have drawn together: Zr–Zr from 3.76 to 3.14 Å and O–Zr from 3.45 to 2.60 Å.", "relaxation_is_a_rough_one_from_an_extended_curve_in": "HSE06, DD-r²SCAN, HISS and r²SCAN", "relaxation_energy_eV": {"HSE06": 1.92, "DD-r²SCAN": 2.14, "HISS": 2.3, "r²SCAN": 1.97}, "phonon_energy_meV": {"HSE06": 28, "DD-r²SCAN": 28, "HISS": 29, "r²SCAN": 29}, "Huang_Rhys_factor": {"HSE06": 62.0, "DD-r²SCAN": 69.0, "HISS": 74.0, "r²SCAN": 62.0}}], "electron_capture": {"reaction": "F_O–H_i(-1) + e⁻ → F_O–H_i(-2)", "centre": "repulsive", "energy_released_eV": {"HSE06": 0.67, "DD-r²SCAN": 0.9, "HISS": 0.67, "r²SCAN": 0.29}, "Marcus's_barrier_eV": {"HSE06": 0.14, "DD-r²SCAN": 0.1, "HISS": 0.2, "r²SCAN": 0.27}, "absorbed_light_that_frees_the_carrier_eV": {"HSE06": 1.95, "DD-r²SCAN": 2.25, "HISS": 2.18, "r²SCAN": 1.51}, "direct_multiphonon_cross_section_at_300_K_cm²": {"HSE06": 6.9e-24, "DD-r²SCAN": 4.2e-24, "HISS": "under 1e-24", "r²SCAN": "under 1e-24"}, "in_HSE06": {"coupling_eV_per_u½Å": 0.0098, "coupling_taken_at": "F_O–H_i(-2)", "Sommerfeld_factor_at_300_K": 0.015, "coefficient_at_300_K_cm³_per_s": 6e-17, "cross_section_cm²": {"150 K": "under 1e-24", "450 K": 2.3e-21}, "its_activation_energy_near_300_K_eV": 0.45}}, "hole_capture": {"reaction": "F_O–H_i(-2) + h⁺ → F_O–H_i(-1)", "centre": "attractive", "energy_released_eV": {"HSE06": 4.95, "DD-r²SCAN": 5.43, "HISS": 5.83, "r²SCAN": 4.18}, "barrier_on_the_curves_eV": {"HSE06": "over 2.5", "DD-r²SCAN": "over 2.5", "HISS": "over 2.5", "r²SCAN": "over 2.5"}, "Marcus's_barrier_eV": {"HSE06": 1.75, "DD-r²SCAN": 1.95, "HISS": 2.02, "r²SCAN": 1.05}, "emitted_light_eV": {"HSE06": 3.67, "DD-r²SCAN": 4.08, "HISS": 4.32, "r²SCAN": 2.96}, "its_width_at_0_K_eV": {"HSE06": 0.43, "DD-r²SCAN": 0.44, "HISS": 0.44, "r²SCAN": 0.43}, "doubts_on_the_cross_section": "In HSE06 the capture releases over three times its relaxation energy, where one vibration gives far too little, and other routes usually take over. An attractive centre often captures much faster through its hydrogen-like states.", "direct_multiphonon_cross_section_at_300_K_cm²": {"HSE06": "under 1e-24", "DD-r²SCAN": "under 1e-24", "HISS": "under 1e-24", "r²SCAN": "under 1e-24"}, "in_HSE06": {"coupling_eV_per_u½Å": 0.015, "coupling_taken_at": "F_O–H_i(-2)", "Sommerfeld_factor_at_300_K": 18.0}}, "agreement_between_methods": {"the_level_lies": {"in the gap's upper half": "HSE06, DD-r²SCAN, HISS and r²SCAN"}, "the_lower_barrier_on_the_curves_is": {"the electron's": "HSE06, DD-r²SCAN, HISS and r²SCAN"}, "the_electron's_capture_is": {"not inverted": "HSE06, DD-r²SCAN, HISS and r²SCAN"}, "the_hole's_capture_is": {"inverted": "HSE06, DD-r²SCAN, HISS and r²SCAN"}, "range_of_λ_among_the_hybrids_as_percent_of_its_mean": 17}, "atoms_in_HSE06": {"orbital_that_takes_the_carrier": "By Löwdin's projections at x = 0.44 and one k-point, which can make like atoms differ, it has 36% on Zr2 (mostly d), 17% on Hf3 (mostly d) and 13% on Zr3 (mostly d), and 7% on the half of the atoms that is furthest from the defect.", "bonds_and_near_distances_that_change_most_Å_from_-1_to_-2": ["Zr1–H1 2.101 → 3.242", "Zr3–H1 3.318 → 2.192", "O2–Zr4 3.237 → 2.601", "Hf2–O9 3.261 → 2.769", "O10–Zr3 2.123 → 2.535", "O5–Zr2 2.556 → 2.932"], "columns": "atom | place at x = 0, in Å from the defect's middle | move to x = 1, in Å | moments at x = 0 and 1, in μB | Bader charges likewise", "nearest_atoms": ["H1 | -0.16 -0.46 0.93 | -0.97 0.16 0.21 | 0.01 0.00 | -0.57 -0.56", "F1 | 0.16 0.46 -0.93 | 0.08 -0.22 0.41 | 0.02 0.00 | -0.83 -0.83", "Hf1 | -0.39 -0.95 2.91 | -0.07 0.05 0.06 | 0.00 0.00 | 2.73 2.72", "Hf2 | -0.46 -1.01 -2.27 | -0.03 0.05 0.09 | 0.00 0.00 | 2.79 2.79", "Zr1 | 1.85 -0.93 0.56 | 0.10 -0.04 -0.12 | 0.04 0.00 | 2.66 2.73", "Zr2 | -0.81 1.64 0.59 | -0.26 -0.07 0.13 | 0.65 0.00 | 2.28 2.07", "O1 | 1.45 -0.03 2.47 | -0.17 0.11 -0.30 | 0.01 0.00 | -1.38 -1.39", "O2 | -1.33 0.81 2.46 | 0.21 0.24 0.46 | 0.00 0.00 | -1.37 -1.37", "O3 | 0.68 -2.46 1.73 | -0.06 0.15 -0.06 | 0.00 0.00 | -1.39 -1.40", "O4 | 1.31 0.05 -2.98 | -0.02 0.01 0.11 | 0.00 0.00 | -1.36 -1.38", "O5 | 0.90 2.85 -0.86 | 0.05 0.01 -0.10 | 0.01 0.00 | -1.36 -1.36", "O6 | -2.02 -1.97 1.68 | -0.04 -0.10 0.09 | 0.00 0.00 | -1.39 -1.38", "O7 | -1.39 0.66 -2.98 | 0.07 0.02 -0.07 | 0.00 0.00 | -1.37 -1.37", "O8 | 2.66 0.72 -0.26 | 0.07 0.00 -0.07 | 0.01 0.00 | -1.37 -1.37", "O9 | -2.52 0.65 -0.37 | 0.22 -0.12 -0.33 | 0.03 0.00 | -1.37 -1.37", "Zr3 | -3.40 -0.96 0.41 | 0.17 0.26 0.24 | 0.02 0.00 | 2.72 2.44", "Hf3 | -3.08 1.76 3.00 | 0.03 -0.02 -0.01 | 0.03 0.00 | 2.75 2.51", "O10 | -4.43 -2.32 -0.85 | -0.03 -0.01 -0.01 | 0.00 0.00 | -1.39 -1.40", "Zr4 | -0.78 1.72 5.52 | -0.04 -0.01 -0.10 | 0.00 0.00 | 2.73 2.73", "Zr5 | -3.37 4.08 0.42 | -0.02 -0.01 -0.02 | 0.01 0.00 | 2.73 2.72"]}, "curves_in_HSE06": {"columns": "x | Q in u½Å | the cell's energy in eV above its own minimum, of F_O–H_i(-1) | of F_O–H_i(-2). Brackets mark a point that the curve leaves out, as one charge's electrons are changing their state there or before it, and a dash one that wasn't obtained.", "points": ["-0.50 | -3.91 | 2.655 | (3.721)", "-0.39 | -3.07 | 1.446 | (2.559)", "-0.28 | -2.18 | 0.641 | (1.788)", "-0.17 | -1.32 | 0.207 | (1.369)", "0.00 | 0.00 | 0.000 | (1.154)", "0.11 | 0.87 | 0.066 | (1.193)", "0.22 | 1.75 | 0.222 | (1.299)", "0.33 | 2.62 | 0.367 | 1.293", "0.44 | 3.50 | 0.416 | 1.059", "0.56 | 4.37 | 0.436 | 0.764", "0.67 | 5.25 | 0.478 | 0.476", "0.78 | 6.12 | 0.570 | 0.232", "0.89 | 7.00 | 0.734 | 0.063", "1.00 | 7.87 | 0.998 | 0.000", "1.17 | 9.20 | 1.665 | 0.184", "1.30 | 10.22 | 2.482 | 0.641", "1.42 | 11.19 | 3.631 | 1.447", "1.54 | 12.11 | 5.164 | 2.656"]}, "host_crystal": {"primitive_cell_Å": ["0.0000 5.0511 0.0000", "-0.0077 0.0000 5.0781", "5.2654 0.0000 -0.0080"], "supercell_matrix": [[-2, 1, -1], [1, -2, -1], [-1, -2, 1]], "nearest_image_Å": 12.5, "means_over_directions_in_r²SCAN": {"optical_permittivity": 4.88, "static_permittivity": 23.6, "mean_longitudinal_optical_phonon_meV": 83}, "masses_of_one_band_and_valley_in_HSE06": {"electron": {"density_of_states": 1.8, "harmonic_mean": 1.8}, "hole": {"density_of_states": 2.5, "harmonic_mean": 1.7}}}, "notes_on_the_results": {"notes_with_values_in_HSE06_unless_they_name_another_method": ["F_O–H_i(-1) is never the lowest charge (a negative U), by at least 0.12 eV: 0 and -2 are equal at 5.07 eV from the valence band's edge.", "When the lowest F_O–H_i(-2) was given a hole, it relaxed to a state 0.06 eV above the lowest F_O–H_i(-1).", "In HSE06, DD-r²SCAN and HISS an atom moves by over 0.6 Å, so one straight vibration describes the change only roughly.", "In HISS and r²SCAN the carrier changes its orbital on the defect between the minima. The curves keep to one orbital, so barriers beyond that change are less sure.", "In r²SCAN the bound on the hole's barrier holds only on this straight line. Two parabolas with the mean relaxation energy would cross at under half that height, so a bent path may be far lower.", "In r²SCAN a curve has a hump between the minima, so the straight line is a poor path, and its barriers, phonon energies and cross-sections may be far off."]}, "run_times": ["HSE06 relaxation and search for lower electronic states in our DFT code, 4 runs (145 atoms): 33 to 82 s each on one H100.", "HSE06 in our DFT code: both charges' relaxations, the points of both curves, and the searches for lower electronic states (145 atoms): 353 s on one H100.", "HSE06 relaxation of the perfect supercell, and band edges in the primitive cell, in our DFT code (144 atoms): 24 s on one H200.", "HSE06 electron–phonon couplings with the band edges in our DFT code (145 atoms): 65 s on one H100.", "DD-r²SCAN in our DFT code: both charges' relaxations, the points of both curves, and the searches for lower electronic states (145 atoms): 421 s on one H100.", "DD-r²SCAN relaxation of the perfect supercell, and band edges in the primitive cell, in our DFT code (144 atoms): 31 s on one H200.", "HISS in our DFT code: both charges' relaxations, the points of both curves, and the searches for lower electronic states (145 atoms): 529 s on one H100.", "HISS relaxation of the perfect supercell, and band edges in the primitive cell, in our DFT code (144 atoms): 34 s on one H200.", "r²SCAN in our DFT code: both charges' relaxations, the points of both curves, and the searches for lower electronic states (145 atoms): 1,862 s on 32 vCPUs (AMD EPYC 9755).", "r²SCAN relaxation of the perfect supercell, and band edges in the primitive cell, in our DFT code (144 atoms): 30 s on 32 vCPUs (AMD EPYC)."]}